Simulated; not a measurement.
{"formula": "NaPu5Br12", "space_group": "C2/m", "property": "Bader charges", "method": {"name": "r²SCAN+rVV10, with Bader's analysis of the density", "program": "our DFT code", "known_error": "In our tests on over 100 crystals, our DFT code's and VASP's mean charges of an element differed by 0.01 e in the median, and by about 0.3 e at most, in perchlorates, where our DFT code's match a calculation with all the electrons."}, "notes": ["Sites are numbered by element in the order of the structure's list, and are given only where an element's atoms differ by 0.05 e or more.", "A Bader charge is not an oxidation state: in a salt it's usually smaller, and in an alloy it also counts how the atoms share the space.", "Our own script averages the atoms' charges, and gives any maximum of the density on a bond between two like atoms of a non-metal or metalloid to those atoms.", "Electrons between the atoms, as in an electride, count as an atom's unless the density has a maximum there.", "The values leave out spin–orbit coupling.", "The remaining notes are on the crystal's structure and ground state.", "A partly filled 5f shell has several states in r²SCAN, and a calculation can end in one that is up to 0.1 eV per atom above the lowest, with another gap and another ranking of the magnetic orders. In our tests, r²SCAN's volumes for metals with moments on plutonium ran from 6% too small to 10% too large. In our tests, r²SCAN put plutonium's dihalides, Pu₂Cl₅ and Pu₂Br₅ 50 to 150 meV per atom below mixtures of the metal and the trihalide. That is doubtful, since a study of the phase diagram of Pu and PuCl₃ found no lower chloride (Los Alamos report LADC-5728).", "The ground state's moments on plutonium are the spins alone, without the orbital moments that spin–orbit coupling brings. The real moments on plutonium, and their order, may be quite different, and in many such metals they vanish.", "DFT can miss strong correlation in the 5f bands of plutonium, so the real states at the Fermi level may be quite different.", "Without a U, r²SCAN+rVV10 can turn an insulating oxide or halide with moments into a metal.", "r²SCAN+rVV10 can give a metal moments that are too large, or that the real one lacks, and can choose the wrong order."], "caution": "The crystal's structure or ground state is in some doubt; see the notes after the results.", "structure": {"cell": {"a": 7.609, "b": 13.127, "c": 12.42, "beta": 101.76}, "sites": [["Na", "2a", 0, 0, 0], ["Pu", "2d", 0, 0.5, 0.5], ["Pu", "4g", 0, 0.3335, 0], ["Pu", "4h", 0, 0.1669, 0.5], ["Br", "4i", 0.2096, 0, 0.6297], ["Br", "4i", 0.3772, 0, 0.1282], ["Br", "8j", 0.2102, 0.3336, 0.6299], ["Br", "8j", 0.1244, 0.1675, 0.8718]], "relaxed_in": "r²SCAN+rVV10", "starting_structure": "a calculated one from the Alexandria database"}, "values": {"mean_charges_e": {"Na": 0.88, "Pu": 1.59, "Br": -0.74}, "charges_of_unlike_sites_e": {"Pu1": 1.54, "Pu2": 1.67, "Pu3": 1.54}, "mean_basin_volumes_Å3": {"Na": 9.8, "Pu": 23.9, "Br": 39.4}}, "ground_state": {"method": "r²SCAN+rVV10", "program": "our DFT code", "energy_above_hull_meV_per_atom": 37, "magnetic_order": "ferromagnetic", "kind_of_order_is_decided_in_this_method": false}, "notes_on_the_results": {"notes": ["The remaining notes are on the crystal's structure and ground state.", "The magnetic order is undecided, since the states that were compared may fill their orbitals differently."]}, "run_times": {"this_property": ["Our DFT code, r²SCAN+rVV10 single point with Bader charges (18 atoms, 168 k-points, spin-polarised): 19 min on 16 vCPUs (Intel Xeon)."]}}